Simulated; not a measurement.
{"formula": "Rb4CdU3O12", "space_group": "Im-3m", "property": "spin–orbit splittings at the band edges", "method": {"name": "r²SCAN with spin–orbit coupling", "program": "dft", "known_error": "In our tests on 11 semiconductors with no atom heavier than tellurium, r²SCAN's split-off energies were typically 5% under the measured ones (in Carrier and Wei, arXiv:cond-mat/0403409), while its gaps are usually too narrow, and its spin splittings have had only one test against measurement (Sakano et al., arXiv:1205.3005)."}, "notes": ["The bands, and so the gap, were made self-consistent with spin–orbit coupling, with no atom moved.", "The crystal has an inversion, which with time reversal keeps every level twofold, so no band's spins are split.", "The remaining notes are on the crystal's structure and ground state.", "Where empty 5f levels set the gap, that in r²SCAN can be far narrower than a hybrid functional's, and we haven't tested it against measurement.", "With spin–orbit coupling a gap in r²SCAN is usually too narrow, so it needn't be nearer the real one than the gap without."], "caution": "Some of these results are doubtful; see the notes after them.", "structure": {"cell": {"a": 8.643}, "sites": [["Rb", "8c", 0.25, 0.25, 0.25], ["Cd", "2a", 0, 0, 0], ["U", "6b", 0, 0.5, 0.5], ["O", "12d", 0.25, 0, 0.5], ["O", "12e", 0.2736, 0, 0]], "relaxed_in": "r²SCAN", "starting_structure": "a calculated one from the Alexandria database"}, "values": {"r²SCAN_gap_without_the_coupling_eV": 2.19, "r²SCAN_gap_with_the_coupling_eV": 1.81, "valence_top_at": "N", "conduction_bottom_at": "H", "valence_spin_splitting_meV": 0, "valence_spin_splitting_coefficient_α_eV_Å": 0, "conduction_spin_splitting_meV": 0, "conduction_spin_splitting_coefficient_α_eV_Å": 0}, "ground_state": {"method": "r²SCAN", "program": "dft", "energy_above_hull_meV_per_atom": 0, "magnetic_order": "none"}, "notes_on_the_results": {"notes": ["Without the coupling, the conduction edge at H has three levels within 45 meV. With it, the second pair of levels there lies 138 meV higher than the first, and the third 138 meV higher. The closest fit to one threefold level has a split-off energy of 131 meV. That doesn't count as a value, since they may be unrelated f levels of U.", "Without the coupling, the valence edge isn't a threefold level that lies clear of the other bands, so it gets no split-off energy."]}, "run_times": {"this_property": ["r²SCAN+SOC single point with band energies (20 atoms, 3×3×3 k-mesh, with a search for the band edges over many further k-points): 9 s on 16 vCPUs (AMD EPYC)."]}}